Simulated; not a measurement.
{"formula": "IrS2", "space_group": "Pnma", "property": "relaxed structure and ground state", "method": {"name": "r²SCAN", "program": "VASP 6.6.1", "in_general": "The crystal is relaxed with density functional theory in VASP, a plane-wave PAW code, using r²SCAN, a meta-GGA functional, with spin. DFT starts from a learned potential's guess (PET-MAD or PET-OMat) where that lies near the starting structure, and from the starting structure too where the guess goes far. A few collinear magnetic orders are tried wherever a moment survives, and the relaxation keeps the starting symmetry unless such an order lowers it. All this is at 0 K, for perfectly ordered crystals, without zero-point energy, spin–orbit coupling, a Hubbard U or long-range dispersion forces. VASP gives the energies, forces and stresses, and our own optimiser moves the atoms and the cell, with the stress corrected for the finite cutoff."}, "values": {"volume_Å3_per_atom": 16.83, "density_g_per_cm3": 8.43, "formation_energy_eV_per_atom": -0.526, "cohesive_energy_eV_per_atom": 4.84, "band_gap_eV": 0.61, "least_direct_gap_eV": 0.72, "magnetic_order": "none"}, "structure": {"cell": {"a": 19.95, "b": 3.58, "c": 5.656}, "sites": [["Ir", "4c", 0.0773, 0.25, 0.0735], ["Ir", "4c", 0.3039, 0.25, 0.0591], ["S", "4c", 0.1237, 0.25, 0.4532], ["S", "4c", 0.2632, 0.25, 0.6798], ["S", "4c", 0.3592, 0.25, 0.4367], ["S", "4c", 0.4914, 0.25, 0.7228]], "relaxed_in": "r²SCAN", "starting_structure": "a measured one from the Crystallography Open Database", "before_relaxation": {"space_group": "Pnma", "cell": {"a": 19.791, "b": 3.567, "c": 5.624}, "sites": [["Ir", "4c", 0.0769, 0.25, 0.076], ["Ir", "4c", 0.3038, 0.25, 0.0599], ["S", "4c", 0.1247, 0.25, 0.4531], ["S", "4c", 0.2631, 0.25, 0.672], ["S", "4c", 0.3585, 0.25, 0.4388], ["S", "4c", 0.4908, 0.25, 0.727]]}}, "measured": ["Measured at an unlisted temperature: a = 19.791 Å, b = 3.567 Å and c = 5.624 Å (Jobic et al., Journal of Solid State Chemistry 89, 315, 1990; COD 1538595). The relaxed volume is 1.8% larger. In the measured cell, the relaxed fractional coordinates put every atom within 0.05 Å of its measured place."], "notes_on_the_results": {"notes": ["Relaxed IrS₂: space group Pnma, 24 atoms in the primitive cell, 16.83 Å³ per atom, 8.43 g/cm³", "Neighbours: Ir1 has 6 S at 2.33 to 2.41 Å [IrS₆ octahedron, angles 81 to 101°]. Ir2 has 6 S at 2.29 to 2.40 Å [IrS₆ octahedron, angles 81 to 100°]. S1 has 3 Ir (1 at 2.34 and 2 at 2.38 Å). S2 has 3 Ir (1 at 2.29 and 2 at 2.34 Å) and 1 S at 2.36 Å. S3 has 3 Ir (2 at 2.33 and 1 at 2.40 Å) and 1 S at 2.36 Å. S4 has 3 Ir (1 at 2.40 and 2 at 2.41 Å). The shortest Ir–Ir distance is 3.58 Å.", "Formation energy: −0.526 eV per atom, from fcc Ir (space group Fm-3m) and orthorhombic S₈ (space group Fddd).", "Cohesive energy: 4.84 eV per atom, from free atoms. The elements' own are Ir 7.09, S 2.93. These all leave out spin–orbit coupling, which usually lowers a free atom's energy more than a bound one's, and so would probably lower the crystal's cohesive energy by up to about 0.26 eV per atom.", "Magnetism: no moments survive from a start with parallel spins.", "Band gap (r²SCAN): 0.61 eV, indirect, from a point near k = (0.08, 0.15, 0.19) to a point near k = (0, 0, 0.1). At their nearest, the two edges' k-points lie 0.29 Å⁻¹ apart. The least direct gap is 0.72 eV, at a point near k = (0, 0, 0.09). Here k is in the reciprocal axes of the conventional cell."]}, "run_times": {"this_calculation": ["VASP, r²SCAN single point (24 atoms, 18 k-points, spin-polarised, light settings): 7.4 min on 4 vCPUs (Intel Xeon).", "VASP, r²SCAN single point, 2 runs (24 atoms): 25 min (96 k-points) and 29 min (48 k-points) on 16 vCPUs (AMD EPYC).", "The learned potential PET-OMat, finite-difference Hessian to precondition DFT's relaxation (24 atoms): 9 s on 4 vCPUs (AMD EPYC).", "VASP, r²SCAN relaxation (24 atoms, 24 k-points, 3 steps): 9.1 min on 16 vCPUs (AMD EPYC).", "VASP, r²SCAN single point with band energies (24 atoms, 48 k-points, bands at 124 k-points): 17 min on 16 vCPUs (AMD EPYC).", "Together these used 22 vCPU-hours."]}}